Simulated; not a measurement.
{"formula": "C4HCl2NO2", "space_group": "P2_1/c", "property": "refractive index and optical absorption", "method": {"name": "r²SCAN+rVV10 by independent particles, moved to HSE06's gap, without excitons, local fields, phonons or spin–orbit coupling", "program": "dft", "known_error": "In our tests on three crystals of molecules or rare-gas atoms the refractive index was 6 to 9% too high, partly because their relaxed cells are denser than the measured ones."}, "notes": ["Local fields, which are strong in a molecule or a molecular ion, would lower the index most along its bonds, and can halve the birefringence, though they hardly changed a carbonate's.", "The onsets rest on HSE06's gap, which is too narrow in such crystals, and leave out excitons, which lower a real edge and so take back much of that error, or reverse it. In our two tests, that gap lay 0.3 and 0.4 eV above the measured edge of absorption.", "Coordinates of k are in the reciprocal axes of the conventional cell.", "The remaining notes are on the crystal's structure and ground state.", "In a crystal of molecules, the gap in r²SCAN+rVV10 was typically 35 to 45% narrower than by G₀W₀ in our tests."], "values": {"refractive_index_at_long_wavelengths": 1.82, "electronic_permittivity": 3.32, "refractive_index_at_589_nm": 1.89, "refractive_index_at_589_nm_by_polarisation": {"at 29° from a": 1.53, "along b": 2.03, "at 38° from c": 2.07}, "birefringence_at_long_wavelengths": 0.462, "birefringence_at_589_nm": 0.541, "abbe_number": 13, "onset_of_direct_absorption_at_1_per_μm_eV": 3.36, "onset_above_band_gap_eV": 0.11, "onset_of_direct_absorption_at_10_per_μm_eV": 3.44, "direct_absorption_at_589_nm_per_μm": 0, "efficiency_of_an_ideal_solar_cell_0.5_μm_thick_by_direct_absorption_percent": 2.0}, "structure": {"cell": {"a": 6.992, "b": 8.007, "c": 10.065, "beta": 98.92}, "sites": [["C", "4e", 0.1114, 0.2317, 0.3625], ["C", "4e", 0.2309, 0.1799, 0.978], ["C", "4e", 0.2629, 0.0347, 0.5041], ["C", "4e", 0.3208, 0.2036, 0.5613], ["H", "4e", 0.0784, 0.5276, 0.8209], ["O", "4e", 0.011, 0.2076, 0.7656], ["O", "4e", 0.3131, 0.6001, 0.0509], ["N", "4e", 0.1379, 0.0637, 0.3859], ["Cl", "4e", 0.243, 0.5294, 0.4881], ["Cl", "4e", 0.4746, 0.228, 0.7056]], "relaxed_in": "r²SCAN+rVV10", "starting_structure": "a measured one from the Crystallography Open Database"}, "ground_state": {"method": "r²SCAN+rVV10", "program": "dft", "energy_above_hull_meV_per_atom": 174, "magnetic_order": "none"}, "notes_on_the_results": {"notes": ["Every transition is moved up by 0.89 eV, which makes the least direct gap 3.28 eV, as in HSE06. The band gap in HSE06 is 3.25 eV, and without phonons nothing is absorbed between the two.", "The transition across r²SCAN+rVV10's least direct gap, at the zone-boundary point k = (0.5, 0, 0), is forbidden or nearly so: its Kane energy 2|p|²/m is under 0.01 eV. The first transition at that point whose mean Kane energy is 1 eV or more lies 0.32 eV higher.", "Some polarisation reaches 1 per μm at 3.32 eV, and at 3.44 eV all of them do, a spread of 0.12 eV. The first polarisation lies along b and the last at 22° from a, 90° apart.", "Up to 10 eV, the mean ε₂, smoothed by 0.1 eV, has 5 peaks, of which the lowest in energy and the most prominent are 2.7 at 3.6 eV, 4.4 at 5.0 eV, 3.2 at 7.9 eV and 1.6 at 9.2 eV.", "The remaining notes are on the crystal's structure and ground state.", "Its volume ends 7% smaller than in the measured structure from which it began. The calculation leaves out thermal and zero-point expansion."]}, "run_times": {"this_property": ["HSE06 single point with band energies (40 atoms, 24 k-points, bands at 5 k-points): 22 s on 32 vCPUs (AMD EPYC).", "r²SCAN+rVV10 single point with independent-particle optics (40 atoms, 36 k-points, 215 bands, k·p interpolation between the k-points): 34 s on 16 vCPUs (AMD EPYC).", "r²SCAN+rVV10 single point with independent-particle optics (40 atoms, 36 k-points, 1 k-point for the optics, 57 empty bands): 24 s on 16 vCPUs (AMD EPYC).", "Together these used 27 vCPU-minutes."]}}